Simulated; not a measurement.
{"material": "Sr(111) on B-ended ReB₂(0001) (rhenium diboride structure)", "family": "metal films on borides", "design": {"metal": "Sr(111)", "substrate": "ReB2(0001):B"}, "interface": "Sr(111) on B-ended ReB₂(0001) (rhenium diboride structure)", "metal_structure": "fcc", "model": "A clean film on a clean face, at 0 K. It is strained to a common cell with at least six of its atoms to a layer, and never to a smaller one or a multiple of that, even where the two lattices match, so it usually meets the face at many different sites. The work of adhesion is the work to part them, or twice the metal's surface energy if that is less. The contact angle follows from it by the Young–Dupré equation.", "method": "r²SCAN+rVV10 with PAW at 450 eV, in the DFT code. The learned potential PET-MAD searched for the face's reconstruction and the film's placing, and DFT relaxed the lowest that it found, with the ceramic's lower half held and the film's outer layers rigid. There is no dipole correction. Each material's crystal and surface energy, and an insulator's band edges, were calculated once beforehand, and aren't among this design's timed runs.", "check_against_measurements": {"summary": "The work of adhesion was compared with published wetting, mostly read at second hand (Samsonov 1973, Passerone 2006 and 2007, and others). Nearly all is of liquid drops, whose works were divided by 0.78, the median ratio of the liquids' measured tensions to the calculated surface energies. On 18 pairs, changes were 1.21 J/m² off, against 1.36 for predicting none. All 18 were calculated to wet fully, though 13 were measured at over 90°, perhaps on oxidised faces. Each value is then twice the metal's surface energy, whatever the substrate. With one disputed pair, Cu on TiB₂, the method is no better than predicting no change. The height is unchecked. Those pairs are all on TiB₂, ZrB₂ and HfB₂, so the other borides are unchecked, as are films of Sb, Bi and compounds.", "properties": {"work of adhesion": {"bar": "missed, with an error in a change of 1.21 J/m² where at most 0.45 was allowed, and 55% of signs right where 80% were needed", "least_change_taken_as_resolved": "1.3 J/m²"}}}, "warnings": ["This face's ending names its highest atoms, or an ionic crystal's highest cation, which needn't make up its whole outer plane."], "work_of_adhesion_J_per_m2": 0.86, "work_to_part_J_per_m2": 2.37, "work_to_part_before_sides_relax_J_per_m2": 2.53, "work_to_part_by_PET_MAD_J_per_m2": 2.24, "given_back_as_sides_relax_J_per_m2": {"film": 0.09, "ceramic": 0.08}, "contact_angle_degrees": 0, "metal_surface_energy_J_per_m2": 0.43, "ceramic_surface_energy_mean_of_both_faces_J_per_m2": 4.27, "first_layer_above_highest_ceramic_atom_angstrom": 2.22, "first_layer_to_nearest_ceramic_atom": {"Sr–Re": {"least_angstrom": 4.07, "mean_angstrom": 4.13, "film_atoms": 7, "film_atoms_near_the_least": 7, "near_means_within_angstrom": 0.35}, "Sr–B": {"least_angstrom": 2.68, "mean_angstrom": 2.71, "film_atoms": 7, "film_atoms_near_the_least": 7, "near_means_within_angstrom": 0.35}}, "in_the_top_angstrom_of_a_cell_of_the_bare_face": "2 B", "area_angstrom2": 109.0, "film_principal_strains": [0.0461, -0.0653], "angle_as_laid_between_film_shortest_in_plane_bond_and_face_shortest_repeat_degrees": 9.8, "k_mesh": [4, 2, 1], "crystals": ["ReB₂ is indexed in P63/mmc, with a = 2.897 Å, c = 7.457 Å, as DFT relaxed it. It started from the Crystallography Open Database's entry 2310090, which PET-MAD relaxed first."], "structure_relaxed_by_PET_MAD": {"cell_angstrom": [[-7.243, 2.509, 0.0], [-7.243, -12.545, 0.0], [0.0, 0.0, 36.814]], "elements": ["Re", "Re", "Re", "Re", "Re", "Re", "Re", "Re", "Re", "Re", "Re", "Re", "Re", "Re", "Re", "B", "B", "B", "B", "B", "B", "B", "B", "B", "B", "B", "B", "B", "B", "B", "B", "B", "B", "B", "B", "B", "B", "B", "B", "B", "B", "B", "B", "B", "B", "Re", "Re", "Re", "Re", "Re", "Re", "Re", "Re", "Re", "Re", "Re", "Re", "Re", "Re", "Re", "B", "B", "B", "B", "B", "B", "B", "B", "B", "B", "B", "B", "B", "B", "B", "B", "B", "B", "B", "B", "B", "B", "B", "B", "B", "B", "B", "B", "B", "B", "Re", "Re", "Re", "Re", "Re", "Re", "Re", "Re", "Re", "Re", "Re", "Re", "Re", "Re", "Re", "B", "B", "B", "B", "B", "B", "B", "B", "B", "B", "B", "B", "B", "B", "B", "B", "B", "B", "B", "B", "B", "B", "B", "B", "B", "B", "B", "B", "B", "B", "Re", "Re", "Re", "Re", "Re", "Re", "Re", "Re", "Re", "Re", "Re", "Re", "Re", "Re", "Re", "B", "B", "B", "B", "B", "B", "B", "B", "B", "B", "B", "B", "B", "B", "B", "B", "B", "B", "B", "B", "B", "B", "B", "B", "B", "B", "B", "B", "B", "B", "Sr", "Sr", "Sr", "Sr", "Sr", "Sr", "Sr", "Sr", "Sr", "Sr", "Sr", "Sr", "Sr", "Sr", "Sr", "Sr", "Sr", "Sr", "Sr", "Sr", "Sr", "Sr", "Sr", "Sr", "Sr", "Sr", "Sr", "Sr"], "positions_angstrom": [[-7.243, -9.2, 5.5], [-10.14, -9.2, 5.5], [-13.038, -9.2, 5.5], [-5.795, -6.691, 5.5], [-8.692, -6.691, 5.5], [-11.589, -6.691, 5.5], [-4.346, -4.182, 5.5], [-7.243, -4.182, 5.5], [-10.14, -4.182, 5.5], [-2.897, -1.673, 5.5], [-5.795, -1.673, 5.5], [-8.692, -1.673, 5.5], [-8.692, -11.709, 5.5], [-4.346, 0.836, 5.5], [-7.243, 0.836, 5.5], [-8.692, -8.364, 6.897], [-11.589, -8.364, 6.897], [-7.243, -10.873, 6.897], [-7.243, -5.854, 6.897], [-10.14, -5.854, 6.897], [-5.794, -8.364, 6.897], [-5.794, -3.345, 6.897], [-8.692, -3.345, 6.897], [-4.346, -5.854, 6.897], [-4.346, -0.836, 6.897], [-7.243, -0.836, 6.897], [-2.897, -3.345, 6.897], [-10.14, -10.873, 6.897], [-5.794, 1.673, 6.897], [-1.449, -0.836, 6.897], [-7.243, -9.2, 7.626], [-10.14, -9.2, 7.626], [-13.038, -9.2, 7.626], [-5.795, -6.691, 7.626], [-8.692, -6.691, 7.626], [-11.589, -6.691, 7.626], [-4.346, -4.182, 7.626], [-7.243, -4.182, 7.626], [-10.14, -4.182, 7.626], [-2.897, -1.673, 7.626], [-5.795, -1.673, 7.626], [-8.692, -1.673, 7.626], [-8.692, -11.709, 7.626], [-4.346, 0.836, 7.626], [-7.243, 0.836, 7.626], [-8.692, -8.364, 9.138], [-11.589, -8.364, 9.138], [-7.243, -10.873, 9.138], [-7.243, -5.854, 9.138], [-10.14, -5.854, 9.138], [-5.794, -8.364, 9.138], [-5.794, -3.345, 9.138], [-8.692, -3.345, 9.138], [-4.346, -5.854, 9.138], [-4.346, -0.836, 9.138], [-7.243, -0.836, 9.138], [-2.897, -3.345, 9.138], [-10.14, -10.873, 9.138], [-5.794, 1.673, 9.138], [-1.449, -0.836, 9.138], [-7.243, -9.2, 10.646], [-10.14, -9.2, 10.646], [-13.038, -9.2, 10.646], [-5.794, -6.691, 10.646], [-8.692, -6.691, 10.646], [-11.589, -6.691, 10.646], [-4.346, -4.182, 10.646], [-7.243, -4.182, 10.646], [-10.14, -4.182, 10.646], [-2.897, -1.673, 10.646], [-5.794, -1.673, 10.646], [-8.692, -1.673, 10.646], [-8.692, -11.709, 10.646], [-4.346, 0.836, 10.646], [-7.243, 0.836, 10.646], [-8.692, -8.364, 11.371], [-11.589, -8.364, 11.371], [-7.243, -10.873, 11.371], [-7.243, -5.854, 11.371], [-10.14, -5.854, 11.371], [-5.794, -8.364, 11.371], [-5.794, -3.345, 11.371], [-8.692, -3.345, 11.371], [-4.346, -5.854, 11.371], [-4.346, -0.836, 11.371], [-7.243, -0.836, 11.371], [-2.897, -3.345, 11.371], [-10.14, -10.873, 11.371], [-5.794, 1.673, 11.371], [-1.449, -0.836, 11.371], [-7.241, -9.2, 12.89], [-10.138, -9.201, 12.887], [-13.036, -9.203, 12.89], [-5.794, -6.692, 12.891], [-8.691, -6.69, 12.889], [-11.59, -6.691, 12.889], [-4.345, -4.183, 12.89], [-7.241, -4.184, 12.891], [-10.141, -4.182, 12.89], [-2.898, -1.672, 12.89], [-5.793, -1.674, 12.892], [-8.688, -1.672, 12.889], [-8.691, -11.71, 12.89], [-4.346, 0.834, 12.89], [-7.241, 0.835, 12.891], [-8.69, -8.362, 14.384], [-11.589, -8.367, 14.38], [-7.243, -10.875, 14.385], [-7.242, -5.859, 14.392], [-10.144, -5.856, 14.385], [-5.796, -8.362, 14.393], [-5.794, -3.348, 14.39], [-8.692, -3.347, 14.382], [-4.351, -5.858, 14.392], [-4.35, -0.836, 14.393], [-7.238, -0.835, 14.392], [-2.898, -3.346, 14.381], [-10.144, -10.876, 14.387], [-5.794, 1.666, 14.392], [-1.45, -0.839, 14.388], [-7.238, -9.194, 15.096], [-10.133, -9.2, 15.087], [-13.033, -9.216, 15.094], [-5.796, -6.694, 15.094], [-8.693, -6.688, 15.094], [-11.598, -6.691, 15.091], [-4.347, -4.19, 15.091], [-7.239, -4.194, 15.094], [-10.149, -4.184, 15.096], [-2.907, -1.668, 15.092], [-5.793, -1.674, 15.103], [-8.68, -1.665, 15.09], [-8.697, -11.714, 15.092], [-4.351, 0.831, 15.092], [-7.24, 0.834, 15.097], [-8.678, -8.354, 16.592], [-11.584, -8.367, 16.583], [-7.245, -10.872, 16.59], [-7.224, -5.874, 16.614], [-10.149, -5.857, 16.594], [-5.799, -8.338, 16.618], [-5.794, -3.343, 16.606], [-8.691, -3.344, 16.583], [-4.371, -5.874, 16.615], [-4.361, -0.821, 16.617], [-7.223, -0.824, 16.614], [-2.898, -3.345, 16.582], [-10.159, -10.89, 16.6], [-5.786, 1.644, 16.618], [-1.438, -0.843, 16.6], [-8.689, -10.055, 18.176], [-11.574, -10.03, 18.333], [-14.487, -10.037, 18.21], [-7.255, -7.546, 18.433], [-10.151, -7.529, 18.42], [-13.048, -7.538, 18.216], [-5.802, -5.015, 18.371], [-8.696, -5.02, 18.173], [-11.585, -5.013, 18.355], [-4.345, -2.522, 18.279], [-7.245, -2.515, 18.233], [-10.129, -2.518, 18.214], [-2.885, 0.012, 18.268], [-5.787, -0.006, 18.544], [-8.701, 0.005, 18.327], [-10.138, -9.183, 18.165], [-13.021, -9.203, 18.195], [-8.68, -11.712, 18.344], [-8.702, -6.708, 18.235], [-11.583, -6.7, 18.202], [-7.252, -9.214, 18.309], [-7.246, -4.182, 18.243], [-10.132, -4.189, 18.288], [-5.802, -6.695, 18.485], [-5.788, -1.681, 18.358], [-8.695, -1.666, 18.204], [-4.343, -4.189, 18.212], [-4.338, 0.841, 18.411], [-7.241, 0.824, 18.339], [-2.897, -1.676, 18.181], [-13.351, -10.391, 20.576], [-16.667, -7.07, 20.653], [-12.736, -6.327, 20.571], [-14.788, -13.797, 20.577], [-18.257, -11.107, 20.597], [-22.31, -15.66, 20.561], [-18.509, -15.482, 20.565], [-15.814, -9.376, 24.26], [-11.632, -8.631, 24.337], [-14.694, -5.395, 24.353], [-16.804, -13.315, 24.345], [-19.936, -10.022, 24.403], [-17.757, -17.271, 24.322], [-20.852, -13.928, 24.196], [-17.748, -8.177, 27.812], [-13.61, -7.46, 27.812], [-9.471, -6.743, 27.812], [-18.783, -12.119, 27.812], [-14.644, -11.402, 27.812], [-19.818, -16.062, 27.812], [-15.679, -15.345, 27.812], [-12.92, -9.849, 31.314], [-16.024, -6.623, 31.314], [-11.885, -5.906, 31.314], [-13.954, -13.792, 31.314], [-17.059, -10.566, 31.314], [-22.232, -15.226, 31.314], [-18.093, -14.509, 31.314]]}, "structure_relaxed_by_DFT": {"cell_angstrom": [[-7.243, 2.509, 0.0], [-7.243, -12.545, 0.0], [0.0, 0.0, 36.814]], "elements": ["Re", "Re", "Re", "Re", "Re", "Re", "Re", "Re", "Re", "Re", "Re", "Re", "Re", "Re", "Re", "B", "B", "B", "B", "B", "B", "B", "B", "B", "B", "B", "B", "B", "B", "B", "B", "B", "B", "B", "B", "B", "B", "B", "B", "B", "B", "B", "B", "B", "B", "Re", "Re", "Re", "Re", "Re", "Re", "Re", "Re", "Re", "Re", "Re", "Re", "Re", "Re", "Re", "B", "B", "B", "B", "B", "B", "B", "B", "B", "B", "B", "B", "B", "B", "B", "B", "B", "B", "B", "B", "B", "B", "B", "B", "B", "B", "B", "B", "B", "B", "Re", "Re", "Re", "Re", "Re", "Re", "Re", "Re", "Re", "Re", "Re", "Re", "Re", "Re", "Re", "B", "B", "B", "B", "B", "B", "B", "B", "B", "B", "B", "B", "B", "B", "B", "B", "B", "B", "B", "B", "B", "B", "B", "B", "B", "B", "B", "B", "B", "B", "Re", "Re", "Re", "Re", "Re", "Re", "Re", "Re", "Re", "Re", "Re", "Re", "Re", "Re", "Re", "B", "B", "B", "B", "B", "B", "B", "B", "B", "B", "B", "B", "B", "B", "B", "B", "B", "B", "B", "B", "B", "B", "B", "B", "B", "B", "B", "B", "B", "B", "Sr", "Sr", "Sr", "Sr", "Sr", "Sr", "Sr", "Sr", "Sr", "Sr", "Sr", "Sr", "Sr", "Sr", "Sr", "Sr", "Sr", "Sr", "Sr", "Sr", "Sr", "Sr", "Sr", "Sr", "Sr", "Sr", "Sr", "Sr"], "positions_angstrom": [[-7.243, -9.2, 5.5], [-10.14, -9.2, 5.5], [-13.038, -9.2, 5.5], [-5.795, -6.691, 5.5], [-8.692, -6.691, 5.5], [-11.589, -6.691, 5.5], [-4.346, -4.182, 5.5], [-7.243, -4.182, 5.5], [-10.14, -4.182, 5.5], [-2.897, -1.673, 5.5], [-5.795, -1.673, 5.5], [-8.692, -1.673, 5.5], [-8.692, -11.709, 5.5], [-4.346, 0.836, 5.5], [-7.243, 0.836, 5.5], [-8.692, -8.364, 6.897], [-11.589, -8.364, 6.897], [-7.243, -10.873, 6.897], [-7.243, -5.854, 6.897], [-10.14, -5.854, 6.897], [-5.794, -8.364, 6.897], [-5.794, -3.345, 6.897], [-8.692, -3.345, 6.897], [-4.346, -5.854, 6.897], [-4.346, -0.836, 6.897], [-7.243, -0.836, 6.897], [-2.897, -3.345, 6.897], [-10.14, -10.873, 6.897], [-5.794, 1.673, 6.897], [-1.449, -0.836, 6.897], [-7.243, -9.2, 7.626], [-10.14, -9.2, 7.626], [-13.038, -9.2, 7.626], [-5.795, -6.691, 7.626], [-8.692, -6.691, 7.626], [-11.589, -6.691, 7.626], [-4.346, -4.182, 7.626], [-7.243, -4.182, 7.626], [-10.14, -4.182, 7.626], [-2.897, -1.673, 7.626], [-5.795, -1.673, 7.626], [-8.692, -1.673, 7.626], [-8.692, -11.709, 7.626], [-4.346, 0.836, 7.626], [-7.243, 0.836, 7.626], [-8.692, -8.364, 9.138], [-11.589, -8.364, 9.138], [-7.243, -10.873, 9.138], [-7.243, -5.854, 9.138], [-10.14, -5.854, 9.138], [-5.794, -8.364, 9.138], [-5.794, -3.345, 9.138], [-8.692, -3.345, 9.138], [-4.346, -5.854, 9.138], [-4.346, -0.836, 9.138], [-7.243, -0.836, 9.138], [-2.897, -3.345, 9.138], [-10.14, -10.873, 9.138], [-5.794, 1.673, 9.138], [-1.449, -0.836, 9.138], [-7.243, -9.2, 10.646], [-10.14, -9.2, 10.646], [-13.038, -9.2, 10.646], [-5.794, -6.691, 10.646], [-8.692, -6.691, 10.646], [-11.589, -6.691, 10.646], [-4.346, -4.182, 10.646], [-7.243, -4.182, 10.646], [-10.14, -4.182, 10.646], [-2.897, -1.673, 10.646], [-5.794, -1.673, 10.646], [-8.692, -1.673, 10.646], [-8.692, -11.709, 10.646], [-4.346, 0.836, 10.646], [-7.243, 0.836, 10.646], [-8.692, -8.364, 11.371], [-11.589, -8.364, 11.371], [-7.243, -10.873, 11.371], [-7.243, -5.854, 11.371], [-10.14, -5.854, 11.371], [-5.794, -8.364, 11.371], [-5.794, -3.345, 11.371], [-8.692, -3.345, 11.371], [-4.346, -5.854, 11.371], [-4.346, -0.836, 11.371], [-7.243, -0.836, 11.371], [-2.897, -3.345, 11.371], [-10.14, -10.873, 11.371], [-5.794, 1.673, 11.371], [-1.449, -0.836, 11.371], [-7.242, -9.198, 12.87], [-10.14, -9.198, 12.866], [-13.037, -9.201, 12.869], [-5.795, -6.69, 12.872], [-8.693, -6.69, 12.868], [-11.59, -6.691, 12.868], [-4.347, -4.181, 12.868], [-7.242, -4.183, 12.87], [-10.142, -4.181, 12.869], [-2.898, -1.673, 12.868], [-5.794, -1.673, 12.871], [-8.691, -1.67, 12.868], [-8.692, -11.709, 12.869], [-4.348, 0.838, 12.871], [-7.243, 0.837, 12.871], [-8.688, -8.36, 14.377], [-11.589, -8.364, 14.374], [-7.24, -10.873, 14.375], [-7.243, -5.856, 14.384], [-10.144, -5.853, 14.378], [-5.794, -8.361, 14.386], [-5.794, -3.347, 14.38], [-8.691, -3.344, 14.373], [-4.347, -5.854, 14.384], [-4.349, -0.835, 14.383], [-7.238, -0.833, 14.384], [-2.896, -3.344, 14.373], [-10.141, -10.87, 14.378], [-5.794, 1.671, 14.386], [-1.45, -0.837, 14.379], [-7.238, -9.195, 15.07], [-10.134, -9.194, 15.06], [-13.034, -9.208, 15.069], [-5.794, -6.69, 15.071], [-8.695, -6.685, 15.066], [-11.596, -6.691, 15.064], [-4.344, -4.184, 15.062], [-7.24, -4.189, 15.068], [-10.145, -4.181, 15.068], [-2.905, -1.669, 15.065], [-5.794, -1.674, 15.075], [-8.682, -1.663, 15.065], [-8.694, -11.711, 15.063], [-4.347, 0.836, 15.067], [-7.241, 0.838, 15.068], [-8.68, -8.358, 16.58], [-11.584, -8.362, 16.571], [-7.248, -10.868, 16.575], [-7.233, -5.87, 16.596], [-10.151, -5.854, 16.583], [-5.794, -8.344, 16.604], [-5.793, -3.345, 16.588], [-8.693, -3.34, 16.571], [-4.36, -5.864, 16.597], [-4.358, -0.819, 16.595], [-7.23, -0.824, 16.597], [-2.896, -3.348, 16.567], [-10.151, -10.875, 16.583], [-5.792, 1.651, 16.602], [-1.438, -0.84, 16.584], [-8.69, -10.046, 18.148], [-11.577, -10.024, 18.298], [-14.495, -10.027, 18.18], [-7.251, -7.536, 18.363], [-10.148, -7.526, 18.351], [-13.045, -7.534, 18.198], [-5.803, -5.006, 18.313], [-8.698, -5.012, 18.14], [-11.58, -5.012, 18.306], [-4.343, -2.518, 18.263], [-7.244, -2.513, 18.18], [-10.128, -2.511, 18.196], [-2.885, 0.012, 18.195], [-5.79, -0.001, 18.422], [-8.707, 0.005, 18.313], [-10.14, -9.181, 18.122], [-13.028, -9.199, 18.161], [-8.688, -11.705, 18.284], [-8.706, -6.702, 18.174], [-11.58, -6.699, 18.152], [-7.246, -9.209, 18.28], [-7.248, -4.177, 18.221], [-10.131, -4.177, 18.271], [-5.798, -6.686, 18.389], [-5.785, -1.679, 18.273], [-8.696, -1.66, 18.172], [-4.344, -4.178, 18.146], [-4.339, 0.846, 18.318], [-7.252, 0.833, 18.277], [-2.897, -1.677, 18.117], [-13.371, -10.4, 20.626], [-16.642, -7.024, 20.712], [-12.652, -6.331, 20.64], [-14.718, -13.883, 20.624], [-18.081, -11.072, 20.658], [-22.434, -15.68, 20.633], [-18.569, -15.35, 20.628], [-15.666, -9.281, 24.183], [-11.537, -8.549, 24.256], [-14.605, -5.311, 24.273], [-16.708, -13.211, 24.266], [-19.816, -9.951, 24.306], [-17.711, -17.179, 24.261], [-20.804, -13.898, 24.198], [-17.757, -8.191, 27.758], [-13.618, -7.474, 27.758], [-9.479, -6.757, 27.758], [-18.792, -12.134, 27.758], [-14.653, -11.417, 27.758], [-19.826, -16.076, 27.758], [-15.687, -15.36, 27.758], [-12.928, -9.864, 31.26], [-16.032, -6.638, 31.26], [-11.893, -5.921, 31.26], [-13.963, -13.806, 31.26], [-17.067, -10.58, 31.26], [-22.241, -15.24, 31.26], [-18.102, -14.523, 31.26]]}, "work_of_adhesion_is_capped": "The calculated work to part is larger than the metal's own work of cohesion, so the work of adhesion is the latter. The work to part is the interface's, and a margin of under about 0.1 J/m² doesn't settle which would break first.", "run_times": ["search of a film's placings with PET-MAD (208 atoms): 200 s on 16 vCPUs (Intel Xeon).", "r²SCAN+rVV10 relaxation of a slab, 5 runs (28 to 208 atoms): 34 to 981 s each on 16 vCPUs (AMD EPYC, Intel Xeon)."]}